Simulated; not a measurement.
{"material": "amorphous In₆₂Si₂₃Ga₁₅ oxide", "family": "amorphous oxide semiconductors", "design": {"base": "In", "second": "Ga", "second_percent": 15, "third": "Si", "third_percent": 23, "fourth": null, "fourth_percent": 0}, "nominal_atomic_percent": {"Ga": 5.74, "In": 23.71, "O": 61.76, "Si": 8.8}, "method": "The learned potential PET-MAD-S 1.6 cooled 6 melts of about 102 atoms (starting temperature 3500 to 4000 K) at 78 to 89 K/ps, with its pressure corrected to DFT's, to 45% of their starting temperature, and then to 300 K in a few ps. r²SCAN+rVV10 then relaxed each glass's atoms and volume at 0 K. Springs kept the hot anions from pairing. So fast a quench leaves more disorder than a real glass has, and the composition may really crystallise or unmix. VASP then calculated the cells in r²SCAN+rVV10 at one k-point, without spin. A cell counts as relaxed if no force is over 0.15 eV/Å. A learned potential proposes how the ions follow a strain or a field, and directions in which it slides are pinned. That can leave one cell's modulus a fifth too high. The moduli are Voigt's averages, an upper bound. Neighbours are counted within 1.32 times the cation's usual distance to its three nearest anions, and their means are over the cations. The mean bond length averages each kind of bond's median. The formation energy is from the elements' crystals and molecules, whose runs had their own cutoff and k-meshes, with no correction. The electrons' responses are plain r²SCAN's. ε∞ is from our DFT code, by perturbation theory on a 3×3×3 mesh, with the cells as VASP had relaxed them. The ions' part of κ is VASP's, with Born charges from a finite field at one k-point. The spectrum is VASP's, of independent electrons on a 3×3×3 mesh, with the empty bands raised by HSE06's shift. Tauc's line is fitted where α is 30,000 to 200,000 per cm, and no gap is given where it ends well below the cells' lowest transitions. The index is at 633 nm, from our DFT code's ε∞, with that spectrum's dispersion.", "check_against_measurements": {"summary": "Against measurements on dense films and bulk glasses of oxides and oxynitrides, this method's mean error, and its root-mean-square error in a change, were: density 1% low and 5% (45 cases); Young's modulus 18% low and 21% (29 cases); index 1% high and 3% (34 cases); dielectric constant κ 3% low and 37% (76 cases); Tauc gap 13% low and 23% (31 cases, and 1 with no value). Over amorphous materials of all sorts, they were 1% high and 2% for 50 bond lengths, and 1% high and 13% for 53 coordination numbers. No formation energy or thermal conductivity was compared. Those cases had ε∞ from VASP's finite field at one k-point, so the index and κ with our DFT code's ε∞ haven't been compared with measurements.", "properties": {"density": {"bar": "met", "least_change_taken_as_resolved": "12%"}, "Young's modulus": {"bar": "missed, with an error in a change of 21% (23% among films), against a bar of 11% and 64% for predicting no change", "least_change_taken_as_resolved": "26%"}, "refractive index": {"bar": "missed, with an error in a change of 4.1% among films, against a bar of 3.5% and 19% for predicting no change", "least_change_taken_as_resolved": "7%"}, "dielectric constant κ": {"bar": "missed, with an error in a change of 37% (45% among films), against a bar of 15% and 90% for predicting no change", "least_change_taken_as_resolved": "57%"}, "mean bond length": {"bar": "missed, with an error in a change of 2.7% among films, against a bar of 2% and 22% for predicting no change", "least_change_taken_as_resolved": "4%"}, "mean coordination number": {"bar": "missed, with an error in a change of 13% (15% among films), against a bar of 10% and 69% for predicting no change", "least_change_taken_as_resolved": "17%"}}}, "density_g_per_cm3": {"mean": 5.586, "standard_error": 0.052, "cells": 6}, "youngs_modulus_gpa": {"mean": 103.092, "standard_error": 3.23, "cells": 6}, "refractive_index": {"mean": 1.949, "standard_error": 0.013, "cells": 4}, "static_dielectric_constant": {"mean": 12.094, "standard_error": 0.158, "cells": 4}, "mean_coordination": {"mean": 5.09, "standard_error": 0.049, "cells": 6}, "mean_bond_length_angstrom": {"mean": 2.024, "standard_error": 0.006, "cells": 6}, "formation_energy_ev_per_atom": {"mean": -2.112, "standard_error": 0.004, "cells": 6}, "reuss_lower_bound_on_youngs_modulus_gpa": 94.4, "neighbours": {"Ga": {"O": {"number": 4.486, "median_distance_angstrom": 1.883}}, "In": {"O": {"number": 5.621, "median_distance_angstrom": 2.154}}, "O": {"Ga": {"number": 0.415, "median_distance_angstrom": 1.883}, "In": {"number": 2.156, "median_distance_angstrom": 2.154}, "Si": {"number": 0.579, "median_distance_angstrom": 1.638}}, "Si": {"O": {"number": 4.056, "median_distance_angstrom": 1.638}}}, "notes_on_the_results": {"remarks": ["HSE06's highest filled and lowest empty levels at Γ, which may be a defect's, lie 2.57, 2.90, 2.98, 2.93 eV apart in the cells. It puts the six levels on each side of the gap 1.14 eV further apart, on average, than r²SCAN does.", "No Tauc gap is given, since the fitted line ends below the cells' lowest transitions.", "The cells' own indices are 1.970, 1.966, 1.915, 1.947, and those cells' mean density is 5.554 g/cm³."]}, "run_times": ["r²SCAN response to a field in our DFT code, 4 runs (102 atoms): 26 to 28 s each on one H100."]}